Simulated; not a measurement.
{"formula": "Pd5Au6Bi", "space_group": "Immm", "property": "orbital make-up of the electronic states", "method": {"name": "r²SCAN, with Löwdin's projections of the states", "program": "our DFT code", "known_error": "In our tests on 61 crystals, our DFT code and VASP agreed within 0.05 eV on a centre and 1 point on a share nine times in ten, but another choice of orbitals often changes a share by 10 to 60% of itself, and typically moves a centre by 0.1 eV, or by 0.3 for an early metal's d and 0.7 for a metal's p."}, "notes": ["Our DFT code projects the states on free atoms' orbitals, made orthogonal by Löwdin's method, and our own script averages over energy, so counts and shares are approximate.", "A shell's centre is the mean energy of the middle 80% of its filled states, over all its element's atoms, and its marks are the means around their 10% and 90% points. Its count includes its share of the bonds, so a formally empty shell has one too.", "Energies are from the Fermi level, and states are counted down to −12 eV, or −17 for Bi 6s and Bi 6p. A shell may have gaps between its marks, so its centre is a mean and needn't be a level. Weight in a distant band can pull a mark far out, and the centre too.", "Densities of states are of both spins, and are converged to about 5%, except beside narrow peaks and in dips. Those at the Fermi level are averaged over about 0.1 eV, so beside a steep edge they take in its tail.", "The rest of the states lies in shells that aren't named, such as most elements' outer s, or in no orbital, as between the atoms. Most metals' empty p shells aren't projected on, so their neighbours' counts and shares take in part of that weight.", "These states are calculated without spin–orbit coupling, which would split Au 5d and Bi 6p."], "structure": {"cell": {"a": 4.174, "b": 8.155, "c": 12.086}, "sites": [["Pd", "2a", 0, 0, 0], ["Pd", "4i", 0, 0, 0.3446], ["Pd", "4j", 0.5, 0, 0.1769], ["Au", "4h", 0, 0.2773, 0.5], ["Au", "8l", 0, 0.234, 0.1711], ["Bi", "2d", 0.5, 0, 0.5]], "relaxed_in": "r²SCAN", "starting_structure": "a calculated one from the Alexandria database"}, "values": {"filled_shells": {"Pd 4d": {"electrons_per_atom": 9.4, "centre_eV": -2.27, "lower_mark_eV": -4.9, "upper_mark_eV": -0.9}, "Au 5d": {"electrons_per_atom": 9.7, "centre_eV": -4.15, "lower_mark_eV": -5.7, "upper_mark_eV": -1.7}, "Bi 6s": {"electrons_per_atom": 1.8, "centre_eV": -11.17, "lower_mark_eV": -12.5, "upper_mark_eV": -2.5}, "Bi 6p": {"electrons_per_atom": 3.1, "centre_eV": -4.45, "lower_mark_eV": -6.9, "upper_mark_eV": -0.8}}, "states_at_the_fermi_level_per_eV_per_atom": 0.31, "mean_states_per_eV_per_atom_in_ranges_from_the_fermi_level": {"−1.5 to 0 eV": 1.22, "−0.3 to 0 eV": 0.37, "0 to 0.3 eV": 0.31, "0 to 1.5 eV": 0.31}, "shares_at_the_fermi_level_percent": {"Pd 4d": 38, "Au 5d": 17, "Bi 6p": 12, "Bi 6s": 2, "the rest": 31}, "states_at_the_fermi_level_per_eV_per_atom_of_its_element": {"Pd 4d": 0.28, "Au 5d": 0.1, "Bi 6s": 0.078, "Bi 6p": 0.45}}, "ground_state": {"method": "r²SCAN", "program": "our DFT code", "energy_above_hull_meV_per_atom": 46, "magnetic_order": "none"}, "notes_on_the_results": {"notes": ["Within 1.5 eV of the Fermi level the density of states, per eV and atom and averaged over about 0.1 eV, is highest (2.02) at −1.05 eV. Within 1.5 eV of the Fermi level it is lowest (0.27) at +0.80 eV."]}, "run_times": {"this_property": ["Our DFT code, r²SCAN single point with density of states (12 atoms, 10×10×10 k-mesh, 18×18×18 k-mesh for the density of states): 80 s on 16 vCPUs (AMD EPYC)."]}}